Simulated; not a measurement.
{"formula": "Ba2SrO3", "space_group": "Fddd", "property": "infrared spectrum", "method": {"name": "r²SCAN, from the harmonic vibrations at Γ and the Born charges", "program": "dft", "known_error": "In our tests of r²SCAN on 200 measured infrared and Raman lines of 41 crystals, half of the frequencies were within 1.6% and nine in ten within 7%, soft ones worst, but no intensity was compared with a measurement."}, "notes": ["By symmetry, the optical modes are 7Ag + 8B1g + 11B2g + 10B3g, seen in Raman spectra alone; 7B1u + 10B2u + 9B3u, seen in infrared spectra alone; and 7Au, seen in neither.", "Only a few kinds of bond are examined in naming a mode's motion, so it may also stretch others.", "The lines are at their harmonic, transverse frequencies. Stability away from Γ wasn't calculated. Intensities are areas, averaged over directions and for a mole of the formula as it's written. A relative one has the largest as 100, and is null where symmetry forbids the line. Brackets give the direction of the field that is absorbed. Only the main shares of the kinetic energy are given.", "The remaining notes are on the crystal's structure and ground state.", "The gap in r²SCAN is typically 20 to 30% too narrow, by our tests."], "caution": "Some of these results are doubtful; see the notes after them.", "structure": {"origin_choice": 2, "cell": {"a": 7.67, "b": 10.831, "c": 22.971}, "sites": [["Ba", "16g", 0.125, 0.125, 0.0405], ["Ba", "16g", 0.125, 0.125, 0.3771], ["Sr", "16g", 0.125, 0.125, 0.5422], ["O", "16e", 0.3887, 0.125, 0.125], ["O", "32h", 0.1187, 0.3687, 0.7116]], "relaxed_in": "r²SCAN", "starting_structure": "a calculated one from the Alexandria database"}, "values": {"infrared_active_lines": 26, "strongest_line_cm-1": 135, "its_intensity_km_per_mol": 1173, "total_intensity_km_per_mol": 4286, "highest_polar_longitudinal_frequency_cm-1": 437, "lines": [{"frequency_cm-1": 51, "symmetry": "B3g", "relative_intensity": null, "raman_active": true, "kinetic_energy": "Ba 94%"}, {"frequency_cm-1": 57, "symmetry": "B2u (∥ b)", "relative_intensity": 0, "raman_active": false, "kinetic_energy": "Ba 72%, Sr 26%"}, {"frequency_cm-1": 66, "symmetry": "B2g", "relative_intensity": null, "raman_active": true, "kinetic_energy": "Ba 97%"}, {"frequency_cm-1": 67, "symmetry": "B3u (∥ a)", "relative_intensity": 0, "raman_active": false, "kinetic_energy": "Ba 96%"}, {"frequency_cm-1": 72, "symmetry": "B3g", "relative_intensity": null, "raman_active": true, "kinetic_energy": "Ba 93%"}, {"frequency_cm-1": 73, "symmetry": "B2u (∥ b)", "relative_intensity": 3, "raman_active": false, "kinetic_energy": "Ba 69%, Sr 26%"}, {"frequency_cm-1": 73, "symmetry": "B3u (∥ a)", "relative_intensity": 2, "raman_active": false, "kinetic_energy": "Ba 83%"}, {"frequency_cm-1": 74, "symmetry": "B2g", "relative_intensity": null, "raman_active": true, "kinetic_energy": "Ba 69%, Sr 30%"}, {"frequency_cm-1": 81, "symmetry": "B3u (∥ a)", "relative_intensity": 8, "raman_active": false, "kinetic_energy": "Ba 64%, Sr 27%"}, {"frequency_cm-1": 81, "symmetry": "Ag", "relative_intensity": null, "raman_active": true, "kinetic_energy": "Ba 93%"}, {"frequency_cm-1": 81, "symmetry": "Au", "relative_intensity": null, "raman_active": false, "kinetic_energy": "Ba 92%"}, {"frequency_cm-1": 82, "symmetry": "B1g", "relative_intensity": null, "raman_active": true, "kinetic_energy": "Ba 96%"}, {"frequency_cm-1": 90, "symmetry": "B2g", "relative_intensity": null, "raman_active": true, "kinetic_energy": "Ba 74%, Sr 26%"}, {"frequency_cm-1": 94, "symmetry": "B3g", "relative_intensity": null, "raman_active": true, "kinetic_energy": "Ba 58%, Sr 33%"}, {"frequency_cm-1": 94, "symmetry": "B1u (∥ c)", "relative_intensity": 6, "raman_active": false, "kinetic_energy": "Ba 57%, Sr 37%"}, {"frequency_cm-1": 103, "symmetry": "B1g", "relative_intensity": null, "raman_active": true, "kinetic_energy": "Ba 59%, Sr 40%"}, {"frequency_cm-1": 105, "symmetry": "B3g", "relative_intensity": null, "raman_active": true, "kinetic_energy": "Ba 91%"}, {"frequency_cm-1": 111, "symmetry": "Au", "relative_intensity": null, "raman_active": false, "kinetic_energy": "Ba 93%"}, {"frequency_cm-1": 117, "symmetry": "B3u (∥ a)", "relative_intensity": 0, "raman_active": false, "kinetic_energy": "Sr 65%, Ba 32%"}, {"frequency_cm-1": 120, "symmetry": "Ag", "relative_intensity": null, "raman_active": true, "kinetic_energy": "Ba 97%"}, {"frequency_cm-1": 124, "symmetry": "B2u (∥ b)", "relative_intensity": 0, "raman_active": false, "kinetic_energy": "Ba 85%"}, {"frequency_cm-1": 126, "symmetry": "B1g", "relative_intensity": null, "raman_active": true, "kinetic_energy": "Sr 56%, Ba 37%"}, {"frequency_cm-1": 127, "symmetry": "B1u (∥ c)", "relative_intensity": 56, "raman_active": false, "kinetic_energy": "Ba 53%, O 45%", "motion": "stretches Ba–O"}, {"frequency_cm-1": 128, "symmetry": "B2g", "relative_intensity": null, "raman_active": true, "kinetic_energy": "Ba 54%, Sr 44%"}, {"frequency_cm-1": 130, "symmetry": "B2u (∥ b)", "relative_intensity": 3, "raman_active": false, "kinetic_energy": "Ba 51%, Sr 46%"}, {"frequency_cm-1": 132, "symmetry": "B3u (∥ a)", "relative_intensity": 94, "raman_active": false, "kinetic_energy": "O 77%, Ba 16%", "motion": "stretches Ba–O and Sr–O"}, {"frequency_cm-1": 135, "symmetry": "B3g", "relative_intensity": null, "raman_active": true, "kinetic_energy": "Sr 79%, Ba 16%"}, {"frequency_cm-1": 135, "symmetry": "B2u (∥ b)", "relative_intensity": 100, "raman_active": false, "kinetic_energy": "O 81%", "motion": "stretches Ba–O and Sr–O"}, {"frequency_cm-1": 140, "symmetry": "Au", "relative_intensity": null, "raman_active": false, "kinetic_energy": "Sr 83%"}, {"frequency_cm-1": 145, "symmetry": "B2g", "relative_intensity": null, "raman_active": true, "kinetic_energy": "Ba 52%, Sr 40%"}, {"frequency_cm-1": 149, "symmetry": "Ag", "relative_intensity": null, "raman_active": true, "kinetic_energy": "Sr 82%", "motion": "stretches Sr–O"}, {"frequency_cm-1": 149, "symmetry": "B1u (∥ c)", "relative_intensity": 50, "raman_active": false, "kinetic_energy": "Sr 40%, O 38%, Ba 22%", "motion": "stretches Sr–O"}, {"frequency_cm-1": 155, "symmetry": "B3g", "relative_intensity": null, "raman_active": true, "kinetic_energy": "O 87%", "motion": "stretches Sr–O and Ba–O"}, {"frequency_cm-1": 159, "symmetry": "B3u (∥ a)", "relative_intensity": 0, "raman_active": false, "kinetic_energy": "O 94%", "motion": "stretches Sr–O and Ba–O"}, {"frequency_cm-1": 159, "symmetry": "B2g", "relative_intensity": null, "raman_active": true, "kinetic_energy": "Sr 43%, Ba 43%"}, {"frequency_cm-1": 165, "symmetry": "B2u (∥ b)", "relative_intensity": 0, "raman_active": false, "kinetic_energy": "Sr 46%, Ba 37%, O 17%"}, {"frequency_cm-1": 169, "symmetry": "B1g", "relative_intensity": null, "raman_active": true, "kinetic_energy": "O 96%", "motion": "stretches Ba–O"}, {"frequency_cm-1": 170, "symmetry": "B3g", "relative_intensity": null, "raman_active": true, "kinetic_energy": "Sr 41%, Ba 38%, O 21%"}, {"frequency_cm-1": 179, "symmetry": "B3u (∥ a)", "relative_intensity": 2, "raman_active": false, "kinetic_energy": "Sr 57%, Ba 40%"}, {"frequency_cm-1": 184, "symmetry": "B2u (∥ b)", "relative_intensity": 3, "raman_active": false, "kinetic_energy": "O 93%", "motion": "stretches Ba–O and Sr–O"}, {"frequency_cm-1": 188, "symmetry": "B2g", "relative_intensity": null, "raman_active": true, "kinetic_energy": "O 94%", "motion": "stretches Ba–O"}, {"frequency_cm-1": 195, "symmetry": "B3u (∥ a)", "relative_intensity": 3, "raman_active": false, "kinetic_energy": "O 99%", "motion": "stretches Ba–O and Sr–O"}, {"frequency_cm-1": 206, "symmetry": "Au", "relative_intensity": null, "raman_active": false, "kinetic_energy": "O 99%", "motion": "stretches Ba–O"}, {"frequency_cm-1": 207, "symmetry": "B3g", "relative_intensity": null, "raman_active": true, "kinetic_energy": "O 89%", "motion": "stretches Ba–O and Sr–O"}, {"frequency_cm-1": 208, "symmetry": "B2g", "relative_intensity": null, "raman_active": true, "kinetic_energy": "O 99%", "motion": "stretches Ba–O and Sr–O"}, {"frequency_cm-1": 213, "symmetry": "Ag", "relative_intensity": null, "raman_active": true, "kinetic_energy": "O 98%", "motion": "stretches Ba–O and Sr–O"}, {"frequency_cm-1": 219, "symmetry": "B2g", "relative_intensity": null, "raman_active": true, "kinetic_energy": "O 95%", "motion": "stretches Ba–O"}, {"frequency_cm-1": 220, "symmetry": "B2u (∥ b)", "relative_intensity": 0, "raman_active": false, "kinetic_energy": "O 98%", "motion": "stretches Ba–O and Sr–O"}, {"frequency_cm-1": 221, "symmetry": "Au", "relative_intensity": null, "raman_active": false, "kinetic_energy": "O 99%", "motion": "stretches Ba–O and Sr–O"}, {"frequency_cm-1": 224, "symmetry": "B2u (∥ b)", "relative_intensity": 11, "raman_active": false, "kinetic_energy": "O 91%", "motion": "stretches Ba–O"}, {"frequency_cm-1": 224, "symmetry": "Ag", "relative_intensity": null, "raman_active": true, "kinetic_energy": "O 92%", "motion": "stretches Ba–O"}, {"frequency_cm-1": 229, "symmetry": "B1u (∥ c)", "relative_intensity": 5, "raman_active": false, "kinetic_energy": "O 100%", "motion": "stretches Ba–O"}, {"frequency_cm-1": 230, "symmetry": "B1g", "relative_intensity": null, "raman_active": true, "kinetic_energy": "O 99%", "motion": "stretches Ba–O"}, {"frequency_cm-1": 230, "symmetry": "B3g", "relative_intensity": null, "raman_active": true, "kinetic_energy": "O 90%", "motion": "stretches Ba–O"}, {"frequency_cm-1": 241, "symmetry": "B2g", "relative_intensity": null, "raman_active": true, "kinetic_energy": "O 95%", "motion": "stretches Ba–O"}, {"frequency_cm-1": 245, "symmetry": "B2u (∥ b)", "relative_intensity": 0, "raman_active": false, "kinetic_energy": "O 97%", "motion": "stretches Ba–O"}, {"frequency_cm-1": 247, "symmetry": "B3g", "relative_intensity": null, "raman_active": true, "kinetic_energy": "O 98%", "motion": "stretches Ba–O"}, {"frequency_cm-1": 249, "symmetry": "B2g", "relative_intensity": null, "raman_active": true, "kinetic_energy": "O 88%", "motion": "stretches Ba–O"}, {"frequency_cm-1": 253, "symmetry": "B3u (∥ a)", "relative_intensity": 14, "raman_active": false, "kinetic_energy": "O 98%", "motion": "stretches Ba–O"}, {"frequency_cm-1": 286, "symmetry": "B1u (∥ c)", "relative_intensity": 1, "raman_active": false, "kinetic_energy": "O 100%", "motion": "stretches Ba–O"}, {"frequency_cm-1": 286, "symmetry": "B1g", "relative_intensity": null, "raman_active": true, "kinetic_energy": "O 100%", "motion": "stretches Ba–O"}, {"frequency_cm-1": 315, "symmetry": "B1u (∥ c)", "relative_intensity": 1, "raman_active": false, "kinetic_energy": "O 100%", "motion": "stretches Ba–O and Sr–O"}, {"frequency_cm-1": 322, "symmetry": "Ag", "relative_intensity": null, "raman_active": true, "kinetic_energy": "O 99%", "motion": "stretches Ba–O"}, {"frequency_cm-1": 367, "symmetry": "Au", "relative_intensity": null, "raman_active": false, "kinetic_energy": "O 99%", "motion": "stretches Ba–O and Sr–O"}, {"frequency_cm-1": 373, "symmetry": "Ag", "relative_intensity": null, "raman_active": true, "kinetic_energy": "O 100%", "motion": "stretches Ba–O"}, {"frequency_cm-1": 383, "symmetry": "B1g", "relative_intensity": null, "raman_active": true, "kinetic_energy": "O 97%", "motion": "stretches Ba–O"}, {"frequency_cm-1": 390, "symmetry": "B1u (∥ c)", "relative_intensity": 2, "raman_active": false, "kinetic_energy": "O 100%", "motion": "stretches Ba–O"}, {"frequency_cm-1": 397, "symmetry": "B1g", "relative_intensity": null, "raman_active": true, "kinetic_energy": "O 96%", "motion": "stretches Ba–O"}, {"frequency_cm-1": 419, "symmetry": "Au", "relative_intensity": null, "raman_active": false, "kinetic_energy": "O 92%", "motion": "stretches Ba–O"}]}, "ground_state": {"method": "r²SCAN", "program": "dft", "energy_above_hull_meV_per_atom": 19, "magnetic_order": "none"}, "notes_on_the_results": {"notes": ["The second strongest line, at 132 cm⁻¹, is 94% as strong as the strongest, so a small error could make them change places.", "The Born charges, as means over directions and each element's atoms, are 2.71 for Ba, 2.43 for Sr and −2.62 for O."]}, "run_times": {"this_property": ["r²SCAN DFPT Γ-point phonons, permittivity and Born charges with their ground state (24 atoms, 32 k-points, further k-points of its own for the field's response): 73 s on 16 vCPUs (Intel Xeon)."]}}